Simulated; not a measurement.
{"formula": "CoNb2O6", "space_group": "Pbcn", "property": "the electronic and static permittivities, Born charges and optical vibrations at Γ", "method": {"name": "the dielectric response, starting from the crystal as relaxed in HSE06+D3", "program": "our DFT code", "run_in": "HSE06+D3", "as_run": ["Our DFT code calculated the response to a field and the vibrations at Γ by perturbation theory in HSE06+D3, for the relaxed crystal, in its magnetic order. The force constants come from a coarser k-mesh than usual, on which soft polar vibrations come out too soft."], "by_quantity": ["birefringence: HSE06+D3, of the electrons alone, at long wavelengths; in size", "refractive index: HSE06+D3, of the electrons alone, at long wavelengths"], "in_general": "Perturbation theory gives the electronic permittivity and, except in most magnets, the Born charges. Where it can't take the ground state's functional, another stands in. Harmonic vibrations give the ions' part. Against measurements, r²SCAN's electronic permittivity was typically 5% off (HSE06's 2%), at worst 31% high or 66% low, and the top frequency 3%. Across 120 crystals, r²SCAN's static permittivity was typically 4% off below 20, and 21% above. Our DFT code gives the electrons' response and force constants. A repeat uses VASP. Our own scripts take slopes where runs give only forces or Berry phases, impose symmetry and sum rules, find the modes, and apply Gonze and Lee's formulas."}, "notes": ["Our DFT code calculated the response to a field and the vibrations at Γ by perturbation theory in HSE06+D3, for the relaxed crystal, in its magnetic order. The force constants come from a coarser k-mesh than usual, on which soft polar vibrations come out too soft."], "caution": "Some of these results are doubtful; see the notes after them.", "values": {"electronic_permittivity": 4.93, "static_permittivity": 22.8, "refractive_index": 2.221, "birefringence": 0.116, "lowest_optical_vibration_at_Γ_in_cm⁻¹": 76, "highest_vibration_at_Γ_without_the_longitudinal_shift_in_cm⁻¹": 914, "highest_vibration_at_Γ_with_the_longitudinal_shift_in_cm⁻¹": 914}, "structure": {"cell": {"a": 14.051, "b": 5.689, "c": 5.002}, "sites": [["Co", "4c", 0, 0.1596, 0.25], ["Nb", "8d", 0.1599, 0.3189, 0.7479], ["O", "8d", 0.0794, 0.1187, 0.9066], ["O", "8d", 0.096, 0.3951, 0.4242], ["O", "8d", 0.2444, 0.3763, 0.0764]], "relaxed_in": "HSE06+D3", "starting_structure": "a measured one from the Crystallography Open Database"}, "notes_on_the_results": {"notes": ["Electronic permittivity ε∞, with the ions held: 4.85 along a, 4.71 along b and 5.23 along c, with a mean of 4.93. Well below the gap and above the vibrations, the mean gives a refractive index of 2.221, and the birefringence is 0.116.", "Born charges in e, as means over directions: Co +2.70 (principal values +2.41, +2.42 and +3.27), Nb +6.25 (principal values +5.36, +6.13 and +7.27), O1 −2.29 (principal values −4.26, −1.48 and −1.15), O2 −2.59 (principal values −4.18, −2.45 and −1.13), O3 −2.72 (principal values −4.66, −2.49 and −1.02).", "Static permittivity, with the ions free and the cell held: 17.4 along a, 19.8 along b and 31.1 along c, with a mean of 22.8. Of the 17.8 that the ions add to the mean, 3.24 comes from the vibration at 247 cm⁻¹ (kinetic energy 52% O, 33% Nb and 15% Co), 2.21 from that at 227 cm⁻¹ (66% O and 31% Nb) and 2.08 from that at 260 cm⁻¹ (50% O and 46% Nb). The lowest vibration that adds 0.1 or more is at 131 cm⁻¹ (79% Nb and 17% Co), and adds 0.67. The polar vibrations' mean frequency, weighted by what each adds and taken over inverse squares, is 239 cm⁻¹.", "Optical vibrations at Γ, without the longitudinal shift, run from 76 to 914 cm⁻¹, and number 105. The lowest one's kinetic energy is 76% Nb and 24% O, and the highest one's 86% O and 14% Nb. With the field that a long polar wave brings, the polar vibrations reach 913 cm⁻¹ at most, so the highest frequency is still the 914 of one that isn't polar."], "on_the_method": {"caveats": ["D3's coefficients change steeply with this crystal's size, which may have given it a false cell, energy, modulus or magnetic order."]}}, "run_times": {"this_calculation": ["Our DFT code, HSE06+D3 DFPT Γ-point phonons with their ground state (36 atoms, 12 k-points, spin-polarised): 96 min on 32 vCPUs (AMD EPYC).", "Our DFT code, HSE06 single point (36 atoms, 24 k-points, spin-polarised): 1.8 min on 16 vCPUs (AMD EPYC).", "Our DFT code, HSE06 DFPT permittivity and Born charges with their ground state (36 atoms, 24 k-points, spin-polarised): 49 min on 32 vCPUs (AMD EPYC).", "Together these used 78 vCPU-hours."]}}